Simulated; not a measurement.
{"formula": "CuAlSnSe4", "space_group": "I-4", "property": "band gap", "method": {"name": "HSE06, without phonons or spin–orbit coupling, but for the values that name the coupling", "program": "dft", "known_error": "In our tests on 80 compounds of Cu or Ag, HSE06 missed the measured gap by 0.35 eV on average, and was usually too narrow."}, "notes": ["The change that spin–orbit coupling makes to the gap is from HSE06 made self-consistent with it."], "values": {"band_gap_eV": 1.59, "gap_type": "direct", "valence_top_at": "Γ", "conduction_bottom_at": "Γ", "least_direct_gap_eV": 1.59, "band_gap_with_spin_orbit_eV": 1.51, "least_direct_gap_with_spin_orbit_eV": 1.51}, "measured": ["Measured on CuAlSnSe4 (tetragonal): band gap 1.9 eV."], "structure": {"cell": {"a": 5.561, "c": 11.12}, "sites": [["Cu", "2a", 0, 0, 0], ["Al", "2b", 0, 0, 0.5], ["Sn", "2c", 0, 0.5, 0.25], ["Se", "8g", 0.2257, 0.2719, 0.6244]], "relaxed_in": "r²SCAN+rVV10", "starting_structure": "a calculated one from the Materials Project"}, "ground_state": {"method": "r²SCAN+rVV10", "program": "dft", "energy_above_hull_meV_per_atom": 11, "band_gap_eV": 0.91, "band_gap_with_spin_orbit_eV": 0.87, "magnetic_order": "none"}, "run_times": {"this_property": ["HSE06 single point with band energies (7 atoms, 5×5×5 k-mesh, bands at 4 k-points): 50 s on 16 vCPUs (AMD EPYC).", "HSE06 single point (7 atoms, 3×3×3 k-mesh): 8 s on 16 vCPUs (AMD EPYC).", "HSE06+SOC single point (7 atoms, 3×3×3 k-mesh): 44 s on 16 vCPUs (AMD EPYC).", "Together these used 27 vCPU-minutes."]}}